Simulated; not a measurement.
{"formula": "LaRhC2", "space_group": "P4_1", "property": "Seebeck coefficient against doping and temperature", "of": {"carriers": "electrons"}, "method": {"name": "Boltzmann equation at a constant relaxation time, on r²SCAN's bands with spin–orbit coupling", "program": "The DFT code and BoltzTraP2 26.3.1", "known_error": "In our tests on six undoped semimetals at 300 K, it had the wrong sign in four, and missed the measured coefficients by 9 to 177 μV/K. In later tests with the DFT code on ScAs and WSi₂, whose bands overlap by over 1 eV, it had the right signs, and missed their small coefficients by up to 7 μV/K. In our tests on 18 doped crystals with gaps under 1 eV in r²SCAN, it missed 76 measured coefficients by 24 μV/K in the median, and nine in ten by under 100. Our checks add no k-points between the lines that a note describes, so a value can occasionally be off by several times what they show, above all where many bands cross near an edge, as in a supercell."}, "notes": ["The undoped values hang on the gap, and the coefficient above all on the assumption that electrons and holes have the same relaxation time.", "Each mass is that of one parabolic band with as many electrons and the same conductivity or Seebeck coefficient. Those are of the electrons alone, and count the undoped crystal's own among them.", "The values without an axis are for grains of all orientations side by side.", "While one sign of carrier conducts, the coefficient depends on how the relaxation time changes with energy, and not on its length. The second set of values has scattering in proportion to the density of states, which in doped crystals missed measurements by more, nearly always falling short, and sometimes had the wrong sign.", "Doping only moves the Fermi level in the static crystal's bands, which is crude at 10²¹ per cm³. Phonon drag and polarons are left out, and whether the crystal can be so doped or so heated isn't calculated."], "caution": "Some of these results are doubtful; see the notes after them.", "structure": {"cell": {"a": 3.981, "c": 15.32}, "sites": [["La", "4a", 0.1509, 0.1501, 0], ["Rh", "4a", 0.34, 0.3512, 0.5938], ["C", "4a", 0.1561, 0.6554, 0.1373], ["C", "4a", 0.3317, 0.3521, 0.4589]], "relaxed_in": "r²SCAN", "starting_structure": "a calculated one from the Materials Project"}, "values": {"net_doping_per_cm3": [1e+18, 1e+19, 1e+20, 1e+21], "seebeck_coefficient_microvolt_per_K": {"300 K": [34, 21, -80, -75], "600 K": [28, 24, -17, -121], "900 K": [19, 17, -3, -112]}, "seebeck_coefficient_with_scattering_by_density_of_states_microvolt_per_K": {"300 K": [24, 15, -51, 7], "600 K": [54, 52, 30, -34], "900 K": [64, 63, 55, -24]}, "seebeck_coefficient_by_axis_microvolt_per_K": {"a": {"300 K": [68, 56, -58, -83], "600 K": [51, 47, 5, -130], "900 K": [33, 31, 11, -115]}, "c": {"300 K": [-176, -176, -152, -43], "600 K": [-156, -156, -152, -76], "900 K": [-130, -131, -132, -96]}}, "conductivity_over_relaxation_time_1e18_per_ohm_m_s": {"300 K": [3.5, 3.5, 4.1, 22], "600 K": [9.3, 9.2, 9.1, 21], "900 K": [16, 16, 16, 23]}, "conductivity_over_relaxation_time_by_axis_1e18_per_ohm_m_s": {"a": {"300 K": [4.5, 4.4, 4.7, 26], "600 K": [12, 12, 12, 26], "900 K": [22, 22, 21, 29]}, "c": {"300 K": [1.5, 1.6, 2.9, 13], "600 K": [3.1, 3.1, 3.8, 11], "900 K": [4.2, 4.2, 4.6, 9.2]}}, "undoped_seebeck_coefficient_microvolt_per_K": {"300 K": 35, "600 K": 28, "900 K": 19}, "undoped_seebeck_coefficient_with_scattering_by_density_of_states_microvolt_per_K": {"300 K": 25, "600 K": 55, "900 K": 64}, "undoped_seebeck_coefficient_by_axis_microvolt_per_K": {"a": {"300 K": 70, "600 K": 51, "900 K": 33}, "c": {"300 K": -176, "600 K": -156, "900 K": -130}}, "undoped_conductivity_over_relaxation_time_1e18_per_ohm_m_s": {"300 K": 3.5, "600 K": 9.3, "900 K": 16}, "undoped_conductivity_over_relaxation_time_by_axis_1e18_per_ohm_m_s": {"a": {"300 K": 4.5, "600 K": 12, "900 K": 22}, "c": {"300 K": 1.5, "600 K": 3.1, "900 K": 4.2}}, "undoped_carriers_of_each_sign_per_cm3": {"300 K": 5.3e+19, "600 K": 1.6e+20, "900 K": 3.1e+20}, "fermi_level_above_the_conduction_band_bottom_eV": {"300 K": [0.0, 0.01, 0.03, 0.17], "600 K": [0.0, 0.0, 0.02, 0.14], "900 K": [-0.01, -0.01, 0.0, 0.12]}, "conductivity_mass_in_electron_masses": {"300 K": [0.97, 0.97, 1.0, 1.3], "600 K": [1.2, 1.2, 1.2, 1.4], "900 K": [1.4, 1.4, 1.4, 1.5]}, "seebeck_mass_in_electron_masses": {"300 K": [1.8, 1.8, 1.8, 2.6], "600 K": [2.1, 2.1, 2.1, 2.6], "900 K": [2.3, 2.3, 2.4, 2.5]}, "highest_power_factor_over_relaxation_time_1e10_W_per_m_K2_s": {"300 K": 12, "600 K": 31, "900 K": 29}, "doping_at_that_power_factor_per_cm3": {"300 K": 1e+21, "600 K": 1e+21, "900 K": 1e+21}, "seebeck_coefficient_at_that_power_factor_microvolt_per_K": {"300 K": -75, "600 K": -121, "900 K": -112}, "with_a_coefficient_of_at_least_100_microvolt_per_K": {"highest_power_factor_over_relaxation_time_1e10_W_per_m_K2_s": {"300 K": 7.3}, "doping_at_that_power_factor_per_cm3": {"300 K": 3e+20}, "seebeck_coefficient_at_that_power_factor_microvolt_per_K": {"300 K": -100}}, "gap_of_these_bands_eV": 0.0}, "ground_state": {"method": "r²SCAN", "program": "dft", "energy_above_hull_meV_per_atom": 0, "magnetic_order": "none"}, "notes_on_the_results": {"notes": ["The undoped crystal's own electrons and holes change the coefficient by 10 μV/K or more up to 10²⁰ per cm³ at 300 K, up to 10²¹ at 600 K and up to 10²¹ at 900 K, and the second set's often at heavier doping and lower temperature too. Those values, of which some even have their sign reversed, hang on the gap, and on giving electrons and holes the same relaxation time. r²SCAN can close a real gap. HSE06 gives these bands a gap of 0.19 eV.", "The bands have next to no gap or overlap, against a gap or overlap of under 0.05 eV without spin–orbit coupling. A narrow gap or an overlap can change much with the method, and these results with it. r²SCAN puts empty f bands too low and filled ones too high, so these results would be unreliable if the narrow f bands of La lay near a band edge, which this calculation doesn't tell.", "The sums count the calculated bands' states within 1.2 eV of the band edges, with BoltzTraP2's limit on the Fermi function's argument (fd._FD_XMAX) set to 60. For the second set, our script finds the mean squared velocity at each energy in bins of 0.005 meV, on up to eight randomly shifted k-meshes.", "BoltzTraP2 interpolated the bands from 1,152 k-points that symmetry leaves distinct, and misses further points near the edges by about 1 meV. The crystal's lattice planes lie up to 15.3 Å apart, so each k-point near a band edge was put on a line of 16 across the zone, at right angles to those planes. As a check, the sums were repeated with lines of half as many, and with a Fourier series that is smoother from one line to the next, and on a coarser mesh of the interpolated bands, each time with other random shifts. That changes the given tables of Seebeck coefficients and conductivities by 4% or less, with a coefficient's size taken as at least 86 μV/K and at most 500.", "If the real crystal has a gap, even HSE06 may leave it too narrow or closed, since the structure was relaxed without one, which can move the bonds that set it.", "The highest power factor is sought among the dopings of 10¹⁷ to 10²¹ per cm³ that give the coefficient the carriers' own sign, and leave the Fermi level within 0.5 eV of the gap. At 300, 600 and 900 K it is still rising at one of those limits. At 300 K its coefficient is under 100 μV/K in size, so the carriers' own conduction of heat would leave a poor thermoelectric.", "The remaining notes are on the crystal's structure and ground state.", "The ground state's bands, in r²SCAN, touch or overlap only slightly, and that functional can close a real gap."]}, "run_times": {"this_property": ["r²SCAN+SOC single point with band energies, 7 runs (16 atoms, 256 k-points): from 77 s (bands at 39 k-points) to 8.5 min (bands at 193 k-points) on 16 vCPUs, summing to 34 min.", "BoltzTraP2, band interpolation and Boltzmann transport, 4 runs (16 atoms, 18 bands): from 20 s (606 irreducible k-points) to 63 s (1,152 irreducible k-points) on 4 vCPUs (AMD EPYC), summing to 3.0 min.", "Together these used 9.2 vCPU-hours."]}}